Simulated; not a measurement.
{"material": "amorphous Er₀.₇Hf₀.₃O₁.₆₅ on 3C-SiC", "family": "amorphous insulators on silicon, germanium and other cubic channels", "design": {"channel": "3C-SiC", "host": "Er", "guest": "Hf", "share": 0.3, "nitrogen": 0}, "what": "one periodic stack of amorphous Er₀.₇Hf₀.₃O₁.₆₅ and 3C-SiC(001), with two interfaces", "formula": "Er20Hf9C60O68Si70", "method": "A stack is periodic, with two abrupt interfaces on 3C-SiC(001), and has no native oxide, interlayer, hydrogen or fixed charge. Both of the channel's faces end in Si. The insulator has just enough extra anions to take the electrons of the faces' cut bonds. The insulator was melted and quenched between the faces by the learned potential PET-MAD, with every mass set to 25 u, under restraints that keep the channel whole, its back bonds free of anions, the anions apart and the film unpolarised. Then r²SCAN relaxed it for up to about eight steps at one k-point, with the channel's inner planes held, and lined up the two sides by the potentials at their atoms. The insulator's edges are medians over 6 cells of the glass alone, which PET-MAD quenched and r²SCAN relaxed. They are from PBE0 with 1/ε∞ of exact exchange, in one snapshot of PET-MAD's zero-point and 300 K vibrations. The channel's edges are HSE06's at r²SCAN's lattice, with the valence edge raised as spin–orbit coupling raises r²SCAN's. The code is our DFT code, but for the channel's lattice and spin–orbit shift and the glass's ε∞, which are VASP's.", "check_against_measurements": {"summary": "This method failed its check, against internal photoemission from one group on 12 channels and photoemission from seven groups on silicon. Between channels, a change in the insulator's conduction edge over the channel's valence edge was 0.68 eV off (root mean square), where 0.5 was allowed and predicting no change gives 0.70. A change of insulator was 0.69 eV off for electrons, against 0.64, and 0.87 for holes, against 0.92. Without silica, both were about twice as far off as predicting no change. Against internal photoemission, the conduction edges of insulators other than silica lay 0.5 eV too low on silicon, on average, and 0.5 eV too high on germanium. Barriers for holes were 0.7 eV too high on average, and Al₂O₃'s and HfO₂'s on silicon 0.9 to 2.3 eV too high. Nine of the alloy channels weren't compared, SiGe among them. The channel's gap, which the barrier for electrons subtracts, is unchecked, as are the density, the permittivity and the bonds.", "properties": {}}, "known_limit": "Where our DFT code holds a lanthanide's 4f shell in the core, it uses pslibrary's PAW files with an added f projector. That projector was set by agreement with VASP, so a repeat in VASP isn't wholly independent.", "caveats": ["The potential feels no long-range field, and it sets where the ions near the interface end up, and so the interface's dipole. Melting eight pairs again in r²SCAN moved their mean barriers by up to 0.7 eV, and the standard errors leave that out.", "A stack has a gap if r²SCAN gives it over 0.3 eV at its one k-point. The others are averaged in, and the mean is unsound if they are the majority.", "The learned potential treated Er as Y. DFT has Er with its 4f shell in the core, so the edges leave out any 4f levels.", "By our own rule, a cell is partly crystallised if its cations' strongest Bragg peak is over half a perfect crystal's. Glassy ones have 0.15 to 0.4 of it, and some lie between.", "The hybrid's gaps of these glasses can miss those of real films by about 2 eV either way. Silica's is 9.9 eV against a measured 8.9 (Afanas'ev and Stesmans, 2000)."], "this_stack": {"electron_barrier_ev": 2.508, "hole_barrier_ev": 1.293, "r2scan_gap_at_one_k_point_ev": 2.59}, "mean_of_all_stacks": {"electron_barrier_ev": 2.883, "hole_barrier_ev": 0.918, "percent_with_a_gap": 100.0}, "partly_crystallised": false, "strongest_bragg_peak_of_the_cations": 0.326, "mean_atom_of_the_channel_faces": {"bonds_to_insulator_anions": 2.05, "bonds_to_insulator_cations": 0.0, "bonds_along_the_face": 0.0, "share_with_under_four_bonds": 0.0}, "largest_force_left_ev_angstrom": 0.581, "quench_ps": 13.8, "structure_from_learned_potential": {"lattice_angstrom": [[8.708, 4.354, 0.0], [-4.354, 8.708, 0.0], [0.0, 0.0, 29.451]], "sites_fractional": [["Si", 0.0012, 0.0032, 0.4338], ["Si", 0.2788, 0.0894, 0.4476], ["Si", 0.1775, 0.3887, 0.4479], ["Si", 0.5245, 0.5112, 0.4482], ["Si", 0.3738, 0.7954, 0.4485], ["Si", 0.7283, 0.8951, 0.4501], ["Si", 0.6215, 0.2098, 0.4473], ["Si", 0.8997, 0.298, 0.4306], ["Si", 0.8118, 0.6036, 0.4384], ["Si", 0.092, 0.6964, 0.4389], ["C", 0.2506, 0.248, 0.4104], ["C", 0.3414, 0.9473, 0.4093], ["C", 0.4512, 0.6527, 0.4107], ["C", 0.5521, 0.3531, 0.4103], ["C", 0.6454, 0.0442, 0.4129], ["C", 0.7532, 0.7544, 0.406], ["C", 0.851, 0.4542, 0.4017], ["C", 0.9524, 0.1483, 0.3985], ["C", 0.0498, 0.8473, 0.4029], ["C", 0.1509, 0.5423, 0.4078], ["Si", 0.106, 0.2009, 0.3675], ["Si", 0.2011, 0.8993, 0.3683], ["Si", 0.3033, 0.5976, 0.3711], ["Si", 0.4009, 0.3004, 0.372], ["Si", 0.497, 0.9977, 0.3729], ["Si", 0.5988, 0.7035, 0.3707], ["Si", 0.6969, 0.4013, 0.3684], ["Si", 0.7938, 0.0963, 0.3686], ["Si", 0.8985, 0.8003, 0.3675], ["Si", 0.0036, 0.5002, 0.3675], ["C", 0.15, 0.05, 0.3326], ["C", 0.45, 0.15, 0.3326], ["C", 0.35, 0.45, 0.3326], ["C", 0.65, 0.55, 0.3326], ["C", 0.55, 0.85, 0.3326], ["C", 0.85, 0.95, 0.3326], ["C", 0.75, 0.25, 0.3326], ["C", 0.05, 0.35, 0.3326], ["C", 0.95, 0.65, 0.3326], ["C", 0.25, 0.75, 0.3326], ["Si", 0.0, 0.0, 0.2957], ["Si", 0.3, 0.1, 0.2957], ["Si", 0.2, 0.4, 0.2957], ["Si", 0.5, 0.5, 0.2957], ["Si", 0.4, 0.8, 0.2957], ["Si", 0.7, 0.9, 0.2957], ["Si", 0.6, 0.2, 0.2957], ["Si", 0.9, 0.3, 0.2957], ["Si", 0.8, 0.6, 0.2957], ["Si", 0.1, 0.7, 0.2957], ["C", 0.25, 0.25, 0.2587], ["C", 0.35, 0.95, 0.2587], ["C", 0.45, 0.65, 0.2587], ["C", 0.55, 0.35, 0.2587], ["C", 0.65, 0.05, 0.2587], ["C", 0.75, 0.75, 0.2587], ["C", 0.85, 0.45, 0.2587], ["C", 0.95, 0.15, 0.2587], ["C", 0.05, 0.85, 0.2587], ["C", 0.15, 0.55, 0.2587], ["Si", 0.1, 0.2, 0.2218], ["Si", 0.2, 0.9, 0.2218], ["Si", 0.3, 0.6, 0.2218], ["Si", 0.4, 0.3, 0.2218], ["Si", 0.5, 1.0, 0.2218], ["Si", 0.6, 0.7, 0.2218], ["Si", 0.7, 0.4, 0.2218], ["Si", 0.8, 0.1, 0.2218], ["Si", 0.9, 0.8, 0.2218], ["Si", 1.0, 0.5, 0.2218], ["C", 0.15, 0.05, 0.1848], ["C", 0.45, 0.15, 0.1848], ["C", 0.35, 0.45, 0.1848], ["C", 0.65, 0.55, 0.1848], ["C", 0.55, 0.85, 0.1848], ["C", 0.85, 0.95, 0.1848], ["C", 0.75, 0.25, 0.1848], ["C", 0.05, 0.35, 0.1848], ["C", 0.95, 0.65, 0.1848], ["C", 0.25, 0.75, 0.1848], ["Si", 0.0, 0.0, 0.1478], ["Si", 0.3, 0.1, 0.1478], ["Si", 0.2, 0.4, 0.1478], ["Si", 0.5, 0.5, 0.1478], ["Si", 0.4, 0.8, 0.1478], ["Si", 0.7, 0.9, 0.1478], ["Si", 0.6, 0.2, 0.1478], ["Si", 0.9, 0.3, 0.1478], ["Si", 0.8, 0.6, 0.1478], ["Si", 0.1, 0.7, 0.1478], ["C", 0.25, 0.25, 0.1109], ["C", 0.35, 0.95, 0.1109], ["C", 0.45, 0.65, 0.1109], ["C", 0.55, 0.35, 0.1109], ["C", 0.65, 0.05, 0.1109], ["C", 0.75, 0.75, 0.1109], ["C", 0.85, 0.45, 0.1109], ["C", 0.95, 0.15, 0.1109], ["C", 0.05, 0.85, 0.1109], ["C", 0.15, 0.55, 0.1109], ["Si", 0.1039, 0.201, 0.0728], ["Si", 0.2019, 0.8999, 0.0755], ["Si", 0.2988, 0.5994, 0.0762], ["Si", 0.3986, 0.2972, 0.0707], ["Si", 0.4988, 0.0049, 0.0723], ["Si", 0.6, 0.7004, 0.076], ["Si", 0.7019, 0.4006, 0.0718], ["Si", 0.7994, 0.105, 0.0731], ["Si", 0.8981, 0.7981, 0.0754], ["Si", 0.9967, 0.4981, 0.073], ["C", 0.1572, 0.0453, 0.0361], ["C", 0.4513, 0.1498, 0.0275], ["C", 0.3448, 0.4552, 0.0382], ["C", 0.6474, 0.5557, 0.0382], ["C", 0.5492, 0.8488, 0.0395], ["C", 0.8494, 0.9485, 0.0396], ["C", 0.7548, 0.2543, 0.0304], ["C", 0.0527, 0.3511, 0.0342], ["C", 0.9409, 0.6498, 0.0358], ["C", 0.2482, 0.7485, 0.0399], ["Si", 0.0026, 0.9883, 0.0059], ["Si", 0.3045, 0.0664, 0.9924], ["Si", 0.1967, 0.4284, 0.9985], ["Si", 0.4945, 0.5066, 0.0044], ["Si", 0.4039, 0.7848, 0.0053], ["Si", 0.6965, 0.9042, 0.0045], ["Si", 0.6165, 0.2086, 0.985], ["Si", 0.9171, 0.2817, 0.9941], ["Si", 0.7813, 0.62, 0.9972], ["Si", 0.0954, 0.7045, 0.0051], ["O", 0.6807, 0.5561, 0.4688], ["O", 0.7114, 0.2205, 0.6221], ["Hf", 0.2118, 0.5892, 0.7164], ["Er", 0.536, 0.4721, 0.6413], ["O", 0.9909, 0.9919, 0.7721], ["O", 0.0435, 0.7488, 0.8585], ["Er", 0.8881, 0.1039, 0.6561], ["O", 0.7866, 0.6746, 0.7269], ["O", 0.176, 0.5955, 0.7867], ["O", 0.8758, 0.966, 0.4663], ["O", 0.5775, 0.6867, 0.6682], ["O", 0.452, 0.841, 0.4931], ["O", 0.3043, 0.8795, 0.8472], ["O", 0.0255, 0.066, 0.8878], ["Hf", 0.4679, 0.3136, 0.7371], ["Er", 0.5831, 0.6836, 0.5392], ["Er", 0.5114, 0.7893, 0.8458], ["O", 0.8522, 0.5667, 0.6472], ["O", 0.2224, 0.3856, 0.501], ["O", 0.8441, 0.3323, 0.5382], ["O", 0.9915, 0.6183, 0.5589], ["Er", 0.7188, 0.3366, 0.8049], ["Er", 0.0476, 0.2243, 0.538], ["O", 0.2359, 0.1681, 0.5743], ["O", 0.6523, 0.4902, 0.5779], ["O", 0.6556, 0.0311, 0.9715], ["Hf", 0.3453, 0.9563, 0.5609], ["O", 0.0225, 0.3366, 0.4643], ["O", 0.3508, 0.1021, 0.4959], ["Er", 0.8753, 0.4508, 0.7099], ["Er", 0.9215, 0.8415, 0.558], ["O", 0.7891, 0.4715, 0.8609], ["O", 0.527, 0.0843, 0.5729], ["Er", 0.2075, 0.2857, 0.6425], ["O", 0.6868, 0.9215, 0.8503], ["Er", 0.1594, 0.8924, 0.9026], ["O", 0.3446, 0.4382, 0.5981], ["O", 0.3982, 0.5226, 0.7077], ["Er", 0.2178, 0.631, 0.5794], ["O", 0.8721, 0.2221, 0.7165], ["Er", 0.5403, 0.0709, 0.649], ["O", 0.9553, 0.1186, 0.9748], ["Er", 0.0049, 0.5299, 0.8401], ["Hf", 0.1101, 0.2423, 0.9141], ["O", 0.957, 0.3438, 0.9441], ["O", 0.9508, 0.652, 0.4663], ["Er", 0.1408, 0.8325, 0.7953], ["O", 0.4307, 0.2578, 0.6714], ["O", 0.4497, 0.6479, 0.9763], ["Hf", 0.7146, 0.1822, 0.5557], ["O", 0.7721, 0.5247, 0.954], ["O", 0.121, 0.0549, 0.468], ["Er", 0.1666, 0.8881, 0.6594], ["Hf", 0.8679, 0.4819, 0.586], ["O", 0.9301, 0.4113, 0.7817], ["O", 0.0144, 0.3354, 0.6053], ["O", 0.5442, 0.3172, 0.859], ["O", 0.1822, 0.657, 0.6498], ["O", 0.716, 0.962, 0.6819], ["O", 0.206, 0.7986, 0.7253], ["Hf", 0.5845, 0.6314, 0.7352], ["O", 0.0522, 0.848, 0.975], ["O", 0.7456, 0.773, 0.9746], ["O", 0.5764, 0.2249, 0.5], ["O", 0.4974, 0.5821, 0.878], ["O", 0.5283, 0.4759, 0.7828], ["O", 0.7803, 0.2387, 0.4608], ["O", 0.5337, 0.378, 0.9717], ["O", 0.8125, 0.1539, 0.8263], ["O", 0.5963, 0.1717, 0.7593], ["O", 0.3566, 0.909, 0.972], ["O", 0.1547, 0.8697, 0.5677], ["O", 0.1107, 0.112, 0.6796], ["O", 0.2224, 0.7408, 0.4698], ["Er", 0.7906, 0.0698, 0.8926], ["O", 0.8834, 0.0684, 0.5601], ["Hf", 0.6385, 0.4423, 0.9049], ["O", 0.6476, 0.4266, 0.7078], ["O", 0.1536, 0.368, 0.8633], ["O", 0.5538, 0.793, 0.7744], ["Er", 0.367, 0.427, 0.835], ["Er", 0.7488, 0.9971, 0.7782], ["O", 0.1074, 0.4142, 0.7011], ["O", 0.7353, 0.7675, 0.5909], ["O", 0.9461, 0.8807, 0.6376], ["Er", 0.3951, 0.3025, 0.5382], ["O", 0.6896, 0.2394, 0.9336], ["O", 0.2444, 0.3386, 0.9568], ["O", 0.7112, 0.8273, 0.4997], ["O", 0.2394, 0.0937, 0.9418], ["Er", 0.0615, 0.2053, 0.7547], ["O", 0.145, 0.5765, 0.9739], ["Hf", 0.7734, 0.7645, 0.6592], ["O", 0.4512, 0.5062, 0.4967], ["O", 0.4039, 0.7556, 0.5738], ["O", 0.2968, 0.2878, 0.7727], ["O", 0.3543, 0.9686, 0.6303]]}, "structure_after_r2scan": {"lattice_angstrom": [[8.708, 4.354, 0.0], [-4.354, 8.708, 0.0], [0.0, 0.0, 29.451]], "sites_fractional": [["Si", 0.9977, 0.0031, 0.4357], ["Si", 0.2783, 0.0869, 0.4499], ["Si", 0.1797, 0.3893, 0.4481], ["Si", 0.5234, 0.5134, 0.4471], ["Si", 0.3806, 0.7927, 0.4443], ["Si", 0.7167, 0.8931, 0.4546], ["Si", 0.6216, 0.2121, 0.449], ["Si", 0.8987, 0.298, 0.4328], ["Si", 0.8132, 0.6045, 0.4391], ["Si", 0.0963, 0.6981, 0.4407], ["C", 0.2513, 0.2468, 0.4113], ["C", 0.3408, 0.9487, 0.4091], ["C", 0.4503, 0.6488, 0.4078], ["C", 0.5533, 0.3538, 0.4106], ["C", 0.6442, 0.0469, 0.4142], ["C", 0.7509, 0.7556, 0.4078], ["C", 0.8511, 0.4537, 0.4026], ["C", 0.9509, 0.1489, 0.3999], ["C", 0.0492, 0.8479, 0.4042], ["C", 0.1519, 0.5435, 0.4083], ["Si", 0.1048, 0.2001, 0.3684], ["Si", 0.1998, 0.8998, 0.3689], ["Si", 0.3023, 0.5966, 0.3706], ["Si", 0.4012, 0.3, 0.3727], ["Si", 0.4969, 0.9992, 0.3735], ["Si", 0.5995, 0.7031, 0.3707], ["Si", 0.6976, 0.4012, 0.369], ["Si", 0.7934, 0.0965, 0.3697], ["Si", 0.8975, 0.801, 0.3689], ["Si", 0.0035, 0.5001, 0.3683], ["C", 0.15, 0.05, 0.3326], ["C", 0.45, 0.15, 0.3326], ["C", 0.35, 0.45, 0.3326], ["C", 0.65, 0.55, 0.3326], ["C", 0.55, 0.85, 0.3326], ["C", 0.85, 0.95, 0.3326], ["C", 0.75, 0.25, 0.3326], ["C", 0.05, 0.35, 0.3326], ["C", 0.95, 0.65, 0.3326], ["C", 0.25, 0.75, 0.3326], ["Si", 0.0, 0.0, 0.2957], ["Si", 0.3, 0.1, 0.2957], ["Si", 0.2, 0.4, 0.2957], ["Si", 0.5, 0.5, 0.2957], ["Si", 0.4, 0.8, 0.2957], ["Si", 0.7, 0.9, 0.2957], ["Si", 0.6, 0.2, 0.2957], ["Si", 0.9, 0.3, 0.2957], ["Si", 0.8, 0.6, 0.2957], ["Si", 0.1, 0.7, 0.2957], ["C", 0.25, 0.25, 0.2587], ["C", 0.35, 0.95, 0.2587], ["C", 0.45, 0.65, 0.2587], ["C", 0.55, 0.35, 0.2587], ["C", 0.65, 0.05, 0.2587], ["C", 0.75, 0.75, 0.2587], ["C", 0.85, 0.45, 0.2587], ["C", 0.95, 0.15, 0.2587], ["C", 0.05, 0.85, 0.2587], ["C", 0.15, 0.55, 0.2587], ["Si", 0.1, 0.2, 0.2218], ["Si", 0.2, 0.9, 0.2218], ["Si", 0.3, 0.6, 0.2218], ["Si", 0.4, 0.3, 0.2218], ["Si", 0.5, 1.0, 0.2218], ["Si", 0.6, 0.7, 0.2218], ["Si", 0.7, 0.4, 0.2218], ["Si", 0.8, 0.1, 0.2218], ["Si", 0.9, 0.8, 0.2218], ["Si", 1.0, 0.5, 0.2218], ["C", 0.15, 0.05, 0.1848], ["C", 0.45, 0.15, 0.1848], ["C", 0.35, 0.45, 0.1848], ["C", 0.65, 0.55, 0.1848], ["C", 0.55, 0.85, 0.1848], ["C", 0.85, 0.95, 0.1848], ["C", 0.75, 0.25, 0.1848], ["C", 0.05, 0.35, 0.1848], ["C", 0.95, 0.65, 0.1848], ["C", 0.25, 0.75, 0.1848], ["Si", 0.0, 0.0, 0.1478], ["Si", 0.3, 0.1, 0.1478], ["Si", 0.2, 0.4, 0.1478], ["Si", 0.5, 0.5, 0.1478], ["Si", 0.4, 0.8, 0.1478], ["Si", 0.7, 0.9, 0.1478], ["Si", 0.6, 0.2, 0.1478], ["Si", 0.9, 0.3, 0.1478], ["Si", 0.8, 0.6, 0.1478], ["Si", 0.1, 0.7, 0.1478], ["C", 0.25, 0.25, 0.1109], ["C", 0.35, 0.95, 0.1109], ["C", 0.45, 0.65, 0.1109], ["C", 0.55, 0.35, 0.1109], ["C", 0.65, 0.05, 0.1109], ["C", 0.75, 0.75, 0.1109], ["C", 0.85, 0.45, 0.1109], ["C", 0.95, 0.15, 0.1109], ["C", 0.05, 0.85, 0.1109], ["C", 0.15, 0.55, 0.1109], ["Si", 0.1035, 0.2004, 0.0726], ["Si", 0.2019, 0.9005, 0.0752], ["Si", 0.2987, 0.5998, 0.076], ["Si", 0.3986, 0.2971, 0.0705], ["Si", 0.4981, 0.0053, 0.0719], ["Si", 0.6, 0.7007, 0.0759], ["Si", 0.7018, 0.4005, 0.0718], ["Si", 0.7998, 0.1048, 0.073], ["Si", 0.898, 0.7981, 0.0753], ["Si", 0.997, 0.4979, 0.0729], ["C", 0.1563, 0.0455, 0.036], ["C", 0.4499, 0.1506, 0.0273], ["C", 0.345, 0.4551, 0.0384], ["C", 0.6476, 0.5557, 0.0386], ["C", 0.5493, 0.849, 0.0398], ["C", 0.8495, 0.948, 0.0397], ["C", 0.755, 0.2544, 0.0309], ["C", 0.0522, 0.3503, 0.0345], ["C", 0.942, 0.6503, 0.0362], ["C", 0.2483, 0.7493, 0.0399], ["Si", 0.0022, 0.9874, 0.0056], ["Si", 0.3023, 0.0678, 0.9917], ["Si", 0.1968, 0.4259, 0.9993], ["Si", 0.4944, 0.5073, 0.0047], ["Si", 0.4037, 0.7869, 0.0054], ["Si", 0.6967, 0.9034, 0.0046], ["Si", 0.6168, 0.2093, 0.9859], ["Si", 0.9163, 0.2812, 0.9944], ["Si", 0.7825, 0.6198, 0.9981], ["Si", 0.0964, 0.704, 0.005], ["O", 0.6791, 0.56, 0.4692], ["O", 0.7014, 0.2412, 0.6298], ["Hf", 0.2028, 0.611, 0.714], ["Er", 0.5564, 0.4579, 0.6417], ["O", 0.973, 0.0014, 0.7722], ["O", 0.0373, 0.753, 0.8583], ["Er", 0.8708, 0.1039, 0.654], ["O", 0.7861, 0.68, 0.7215], ["O", 0.1274, 0.6185, 0.7795], ["O", 0.8699, 0.9692, 0.4679], ["O", 0.57, 0.6789, 0.6662], ["O", 0.4939, 0.831, 0.4807], ["O", 0.2968, 0.8732, 0.8458], ["O", 0.0206, 0.0687, 0.8872], ["Hf", 0.4579, 0.3243, 0.7404], ["Er", 0.5752, 0.6899, 0.5349], ["Er", 0.5061, 0.7904, 0.8464], ["O", 0.8146, 0.5396, 0.6441], ["O", 0.2261, 0.3897, 0.501], ["O", 0.8548, 0.3719, 0.5397], ["O", 0.0139, 0.6647, 0.5574], ["Er", 0.7149, 0.3417, 0.8045], ["Er", 0.0484, 0.255, 0.5404], ["O", 0.2342, 0.1957, 0.5769], ["O", 0.6128, 0.4326, 0.5707], ["O", 0.6556, 0.0318, 0.9723], ["Hf", 0.3327, 0.9902, 0.5659], ["O", 0.0247, 0.3372, 0.4653], ["O", 0.3486, 0.0955, 0.4991], ["Er", 0.8722, 0.4537, 0.7096], ["Er", 0.9178, 0.869, 0.5591], ["O", 0.7911, 0.4756, 0.8597], ["O", 0.5179, 0.1224, 0.5778], ["Er", 0.2063, 0.3122, 0.642], ["O", 0.6746, 0.9271, 0.8542], ["Er", 0.1505, 0.8945, 0.9003], ["O", 0.3507, 0.4624, 0.6019], ["O", 0.3902, 0.5375, 0.7133], ["Er", 0.2261, 0.6484, 0.581], ["O", 0.8641, 0.2299, 0.7132], ["Er", 0.5313, 0.0921, 0.651], ["O", 0.9535, 0.1179, 0.9752], ["Er", 0.0035, 0.5335, 0.8367], ["Hf", 0.1092, 0.2463, 0.9133], ["O", 0.9571, 0.3418, 0.9442], ["O", 0.9536, 0.6498, 0.4669], ["Er", 0.1241, 0.8414, 0.7937], ["O", 0.4223, 0.2773, 0.6739], ["O", 0.4492, 0.6489, 0.9772], ["Hf", 0.7027, 0.2371, 0.5606], ["O", 0.7764, 0.5223, 0.9554], ["O", 0.1194, 0.0536, 0.4694], ["Er", 0.1557, 0.909, 0.6585], ["Hf", 0.886, 0.5267, 0.5812], ["O", 0.9258, 0.4012, 0.7813], ["O", 0.0515, 0.4055, 0.5969], ["O", 0.5479, 0.3164, 0.8613], ["O", 0.1755, 0.6812, 0.649], ["O", 0.6987, 0.9596, 0.673], ["O", 0.2031, 0.8218, 0.7249], ["Hf", 0.5792, 0.6333, 0.7347], ["O", 0.0531, 0.8475, 0.9745], ["O", 0.7457, 0.7714, 0.9753], ["O", 0.5683, 0.2317, 0.5006], ["O", 0.5013, 0.5832, 0.8795], ["O", 0.5221, 0.4827, 0.787], ["O", 0.7795, 0.2447, 0.4647], ["O", 0.5343, 0.3789, 0.9723], ["O", 0.7959, 0.159, 0.8295], ["O", 0.588, 0.1781, 0.7615], ["O", 0.3582, 0.9118, 0.9724], ["O", 0.1459, 0.9073, 0.5736], ["O", 0.0969, 0.1304, 0.6757], ["O", 0.232, 0.7447, 0.4699], ["Er", 0.7866, 0.0735, 0.894], ["O", 0.8775, 0.1083, 0.5695], ["Hf", 0.6459, 0.4446, 0.9053], ["O", 0.6453, 0.4333, 0.715], ["O", 0.1542, 0.384, 0.8653], ["O", 0.5666, 0.7935, 0.7773], ["Er", 0.3749, 0.4231, 0.84], ["Er", 0.7338, 0.0036, 0.7838], ["O", 0.1004, 0.4313, 0.6989], ["O", 0.7512, 0.7212, 0.5858], ["O", 0.9323, 0.8819, 0.6366], ["Er", 0.4011, 0.3289, 0.5413], ["O", 0.6908, 0.2403, 0.9346], ["O", 0.2433, 0.3328, 0.9581], ["O", 0.7257, 0.83, 0.5065], ["O", 0.2339, 0.0916, 0.941], ["Er", 0.0471, 0.2079, 0.7502], ["O", 0.1457, 0.5737, 0.9749], ["Hf", 0.7622, 0.7601, 0.6568], ["O", 0.4482, 0.5178, 0.4957], ["O", 0.4004, 0.7865, 0.5659], ["O", 0.2921, 0.2982, 0.7775], ["O", 0.3492, 0.9853, 0.6343]]}, "definitions": "The barrier for holes is the channel's valence edge less the insulator's, and that for electrons is the insulator's conduction edge less the channel's. By our own rule, the glass's valence edge passes over one filled level for every 20 anions, which in oxides usually puts it 0.2 to 0.7 eV under the highest, and with nitrogen can put it further. Its conduction edge passes over up to as many empty levels that are spread over fewer than ten atoms.", "run_times": ["r²SCAN and HSE06 on the channel's crystal in our DFT code (8 atoms): 9 s on 16 vCPUs (AMD EPYC).", "melt, quench and vibrations of the glass with PET-MAD, 6 runs (98 atoms): 1,581 to 2,340 s each on 4 vCPUs (AMD EPYC).", "r²SCAN relaxation of the glass in our DFT code, 6 runs (98 atoms): 238 to 460 s each on 16 vCPUs (AMD EPYC, Intel Xeon).", "levels of the glass in our DFT code, once with HSE06 and twice with dielectric-dependent PBE0, 6 runs (98 atoms): 352 to 919 s each on 16 vCPUs (AMD EPYC, Intel Xeon).", "melt and quench of the insulator on the channel with PET-MAD, 10 runs (227 atoms): 601 to 1,592 s each on 16 vCPUs (AMD EPYC, Intel Xeon).", "r²SCAN relaxation of the stack in our DFT code, 10 runs (227 atoms): 110 to 354 s each on 16 vCPUs (AMD EPYC, Intel Xeon)."]}